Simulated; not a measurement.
{"material": "amorphous Si₇₉H₂₁ at 2.302 g/cm³", "nominal_atomic_percent": {"H": 21.0, "Si": 79.0}, "how_its_cells_were_made": "Learned potentials (NEPs) cooled 6 melts of about 114 atoms (starting temperature 1800 to 2100 K) at 4.3 to 280 K/ps, at the stated density. Of several coolings of each, the amorphous one of lowest energy was annealed by the learned potential PET-MAD. The amorphous ones were 5 from NEP89 and 1 from the NEP fitted to PBEsol. VASP, in r²SCAN+rVV10 without spin, then relaxed each glass's atoms at 0 K. Springs hindered gas molecules from forming while it was hot. The density is an input. So fast a quench leaves far more dangling bonds than a real film has, and the composition may really crystallise or unmix.", "cell": "Number 6 of 6. One cell's values scatter about the glass's.", "atoms_in_the_cell": {"H": 24, "Si": 90}, "structure": {"method": "A learned potential's quench, last relaxed in r²SCAN+rVV10 by our DFT code.", "cubic_cell_side_angstrom": 12.256, "positions_angstrom": {"H": [[0.14, 3.65, 8.06], [10.73, 5.34, 5.59], [8.82, 6.25, 5.92], [0.04, 7.5, 4.72], [12.09, 1.54, 4.14], [2.6, 4.68, 9.57], [7.89, 6.86, 0.84], [6.61, 5.55, 6.68], [11.46, 3.46, 5.69], [6.32, 3.72, 7.99], [7.42, 8.7, 10.87], [5.67, 4.54, 11.76], [8.57, 4.07, 6.64], [10.21, 11.6, 5.49], [8.69, 5.13, 11.44], [6.15, 7.66, 4.67], [10.91, 4.99, 9.76], [7.78, 5.12, 4.61], [10.87, 6.3, 7.29], [4.64, 3.61, 9.28], [10.4, 4.74, 0.77], [0.23, 4.96, 6.37], [9.61, 4.36, 8.55], [5.61, 5.52, 9.89]], "Si": [[0.78, 7.88, 5.96], [9.72, 8.57, 9.92], [7.79, 11.98, 0.36], [4.01, 9.75, 0.62], [2.15, 11.42, 3.74], [6.13, 8.61, 10.14], [7.27, 9.77, 6.56], [4.73, 10.29, 10.78], [6.06, 3.01, 2.85], [9.97, 2.38, 11.05], [3.02, 4.26, 0.48], [2.27, 7.02, 3.47], [1.04, 6.47, 9.18], [11.08, 11.14, 0.09], [2.24, 8.28, 0.17], [9.0, 10.54, 2.92], [3.56, 10.26, 5.23], [0.53, 2.35, 1.34], [1.25, 5.84, 6.96], [2.67, 1.44, 1.28], [5.11, 1.58, 12.04], [3.35, 4.8, 6.55], [0.67, 11.41, 7.19], [9.27, 0.32, 6.12], [12.02, 2.82, 6.89], [5.72, 11.06, 5.2], [11.97, 8.4, 9.3], [8.33, 1.7, 4.54], [4.95, 6.69, 10.51], [9.51, 6.88, 7.08], [4.1, 4.14, 2.59], [10.41, 1.48, 7.71], [1.04, 5.03, 3.8], [1.29, 9.45, 10.64], [4.23, 6.42, 2.4], [9.53, 0.12, 11.22], [11.22, 7.59, 1.28], [3.69, 6.45, 0.14], [0.0, 2.68, 11.3], [1.34, 1.23, 6.5], [6.3, 2.64, 5.13], [11.29, 1.61, 2.87], [4.86, 1.16, 2.08], [2.45, 1.62, 8.59], [1.05, 11.39, 11.83], [10.31, 9.12, 4.18], [8.26, 6.89, 8.98], [7.94, 6.39, 2.26], [7.99, 11.55, 7.8], [0.96, 8.44, 2.11], [10.97, 5.14, 4.16], [9.74, 3.23, 3.46], [8.04, 4.04, 2.09], [11.55, 12.1, 8.9], [10.93, 11.65, 2.3], [2.95, 10.85, 7.4], [4.3, 0.43, 7.97], [10.0, 7.03, 3.15], [1.02, 4.56, 1.58], [2.79, 1.29, 4.71], [4.87, 0.94, 5.8], [11.6, 5.56, 0.39], [8.51, 3.8, 12.12], [6.41, 3.33, 11.32], [5.96, 9.4, 1.86], [4.33, 6.94, 7.01], [10.02, 9.03, 12.17], [3.31, 3.75, 8.65], [2.57, 11.39, 1.39], [1.0, 0.88, 10.27], [12.18, 4.92, 10.52], [11.78, 9.39, 7.18], [8.07, 9.76, 0.95], [9.6, 9.07, 6.35], [9.58, 10.91, 9.39], [9.21, 2.99, 8.95], [6.09, 12.1, 11.01], [6.4, 8.03, 7.87], [5.81, 11.46, 2.96], [7.35, 4.53, 5.92], [3.02, 2.33, 11.4], [2.8, 3.64, 4.48], [0.13, 10.23, 3.42], [7.83, 0.27, 2.71], [6.9, 2.89, 9.07], [3.25, 7.27, 9.05], [3.02, 8.08, 5.4], [6.42, 0.62, 8.88], [6.1, 7.49, 3.18], [3.13, 9.57, 9.27]]}}, "density": {"method": "It's an input.", "g_per_cm3": 2.3}, "pressure": {"method": "The static pressure at that density, in r²SCAN+rVV10 by our DFT code.", "known_error": "It was within 1.5 GPa of VASP's in 19 films. It depends on the quench, and isn't a prediction of a deposited film's stress.", "gpa": 5.3}, "thermal_conductivity": {"method": "Calculated by the harmonic theory of Allen and Feldman, in r²SCAN+rVV10 without spin, by our plane-wave PAW DFT code. That relaxed the cell's atoms again at its volume, to 0.003 eV/Å, and found its force constants by perturbation theory, at 500 eV and the k-point (¼, ¼, ¼). They were interpolated to 4×4×4 wavevectors. The long-ranged forces of the Born charges are left out in this cell, where the filled and empty levels at that k-point, which may be a defect's, lie within 0.5 eV, and the levels there are smeared by 0.05 eV. A mode's diffusivity sums its couplings to the others by the heat flux, and we gave that sum's delta function a Gaussian's standard deviation of 1.2 meV, which is four spacings of the lower half of the modes. The modes have Bose–Einstein statistics, and the structure is frozen at every temperature. Anharmonicity, the long free paths of sound waves, any electrons' heat and a film's interfaces are left out.", "known_error": "It failed its check, and can read far too low. For 17 films of silicon nitride, silicon and carbon at room temperature, it gave a median 0.7 of the measured value, and 0.4 to 1.0 for eight in ten. It told them apart no better than one constant does. Hydrogenated silicon came out at a third of the measured value, and a bulk diamond-like carbon at under a tenth. Three carbon films read 0.8 to 1.5 at room temperature, and 0.4 to 0.9 at 100 K.", "at_300_k_w_per_m_k": 0.622, "along_x_y_and_z_at_300_k_w_per_m_k": [0.67, 0.634, 0.562], "by_temperature_w_per_m_k": {"100 K": 0.375, "150 K": 0.487, "200 K": 0.554, "250 K": 0.595, "300 K": 0.622, "400 K": 0.653, "500 K": 0.668, "600 K": 0.677}}, "run_times": ["r²SCAN+rVV10 relaxation, perturbation theory and Allen–Feldman sums in our DFT code (114 atoms): 1,359 s on 16 vCPUs (AMD EPYC)."]}